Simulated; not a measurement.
{"formula": "Rb2AsF6", "space_group": "Fm-3m", "property": "magnetic ground state among collinear orders", "method": {"name": "r²SCAN", "program": "dft", "known_error": "On insulators without a U in our tests, it told rightly whether a magnet has a net moment or is an antiferromagnet in 124 of 135, missed measured ordered moments by 0.4 μB on average, and gave an order to 9 of 22 that really have none. Its competing phases and elements may have used any of our builds. Put on one zero, their energies agreed within 0.13 meV per atom in nine of ten, but about one magnetic run in fifty ended in another state."}, "notes": ["The moments are spins alone, and a site's is that within a sphere whose radius is about 0.4 of its atom's shortest bond."], "caution": "Some of these results are doubtful; see the notes after them.", "values": {"magnetic_order": "antiferromagnetic", "kind_of_order_is_decided_in_this_method": true, "net_moment_μB_per_formula_unit": 0.0, "site_moments_μB": {"As": [0.2, -0.2], "F": [0.1, -0.1]}, "list_of_orders": [{"order": "the ground state's order (spins opposed in 2/3 of the As–As pairs at 6.08 Å)", "energy_meV_per_magnetic_atom": -1.6}, {"order": "spins opposed in half of the As–As pairs at 6.08 Å", "energy_meV_per_magnetic_atom": -1.2}, {"order": "parallel spins", "energy_meV_per_magnetic_atom": 0}, {"order": "no moments", "energy_meV_per_magnetic_atom": 22}]}, "structure": {"cell": {"a": 8.6}, "sites": [["Rb", "8c", 0.25, 0.25, 0.25], ["As", "4a", 0, 0, 0], ["F", "24e", 0.2203, 0, 0]], "relaxed_in": "r²SCAN", "starting_structure": "a calculated one from the Alexandria database"}, "ground_state": {"method": "r²SCAN", "program": "dft", "energy_above_hull_meV_per_atom": 102}, "notes_on_the_results": {"notes": ["By their coarse meshes of k-points, the list's energies can be several meV off.", "Spins are parallel out to 2.68 Å, and opposed in 2/3 of the F–F pairs at 3.40 Å and in none at 3.79 Å. With its spins parallel, the net moment is 1.00 μB per formula unit, which counts the spin outside the spheres too.", "This is the lowest state found from four collinear starts. The list's distances and energies, per As or F atom, are from rougher runs with fewer k-points, on the structure relaxed from parallel spins. With the full k-points, and relaxed only where that promised a gain, this state lies 1.6 meV per As or F atom below parallel spins. Relaxing this order promised next to no gain, so its structure is the one to which the parallel start relaxed. In the list, the state at +22 is a metal.", "Where a spin is spread over several atoms, as here, the gap in r²SCAN was typically about half of HSE06's in our tests."]}}